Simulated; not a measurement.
{"formula": "CdSiP2", "space_group": "I-42d", "property": "sound speeds, the Debye temperature, and rough estimates of the thermal conductivity", "method": {"name": "Christoffel's equation for sound, starting from the crystal as relaxed in r²SCAN+D4", "program": "dft", "run_in": "r²SCAN+D4", "by_quantity": ["Debye temperature, longitudinal speed of sound, transverse speed of sound: r²SCAN+D4, from the elastic constants"], "in_general": "The elastic constants, from strained cells in the ground state's own method, give the speeds and the Debye temperature. Cahill's model gives the conductivity of a glass, and Slack's formula a rough one for the crystal, with no scattering calculated and the anharmonicity guessed from Poisson's ratio. In our test on 51 measured crystals, with r²SCAN's elastic constants, Slack's was typically off by a factor of 2.6, either way. The ground state's own program gives the stresses. Our own scripts fit the elastic constants to them, and apply the published formulas."}, "structure": {"cell": {"a": 5.675, "c": 10.44}, "sites": [["Cd", "4a", 0, 0, 0], ["Si", "4b", 0, 0, 0.5], ["P", "8d", 0.2958, 0.25, 0.125]], "relaxed_in": "r²SCAN+D4", "starting_structure": "a calculated one from the Open Quantum Materials Database"}, "values": {"longitudinal_sound_speed_of_a_polycrystal_in_km/s": 5.97, "shear_sound_speed_of_a_polycrystal_in_km/s": 3.27, "Debye_mean_of_the_sound_speeds_in_km/s": 3.61, "highest_sound_speed_in_any_direction_in_km/s": 6.36, "lowest_sound_speed_in_any_direction_in_km/s": 2.52, "acoustic_impedance_of_a_polycrystal_in_MRayl": 23.9, "Debye_temperature_from_the_elastic_constants_in_K": 389, "least_lattice_thermal_conductivity_at_300_K_by_Cahill's_model_in_W/(m_K)": 0.81, "lattice_thermal_conductivity_at_300_K_by_Slack's_formula_in_W/(m_K)": 7.5}, "notes_on_the_results": {"notes": ["Sound, from the elastic constants by the DFT code's r²SCAN+D4: in a polycrystal 5.97 km/s lengthwise and 3.27 in shear, from a bulk modulus of 85.4 GPa, a shear modulus of 42.7 GPa and a density of 4.00 g/cm³. Its acoustic impedance is 23.9 MRayl.", "The three waves' speeds in km/s are 5.69, 3.82 and 3.69 along a; 5.28, 3.82 and 3.82 along c. Over all directions they range from 2.52 to 6.36.", "Debye temperature: 389 K, from a mean speed of 3.61 km/s, which is over the single crystal's directions and weights the slowest waves most.", "Cahill's model gives 0.81 W/(m K) at 300 K for the conductivity that its lattice would have as a glass, which is roughly the least that it could have.", "Slack's formula gives 7.5 W/(m K) at 300 K, for 8 atoms in the primitive cell and a Grüneisen parameter of 1.69, which is only guessed from Poisson's ratio, 0.29. No scattering of phonons was calculated.", "A scan of these strained cells with the program dftd4 found no sharp step in D4."]}, "run_times": {"this_calculation": ["r²SCAN+D4 relaxation in a fixed cell for the elastic constants, 2 runs (8 atoms, 5×5×5 k-mesh): 22 s (6 steps) and 53 s (5 steps) on 16 vCPUs (AMD EPYC).", "r²SCAN+D4 relaxation in a fixed cell for the elastic constants, 3 runs (8 atoms, 5×5×5 k-mesh): from 14 s (2 steps) to 50 s (5 steps) on 4 vCPUs (Intel Xeon), summing to 1.9 min.", "dftd4, D4 dispersion coefficients under strain (8 atoms): 1 s on 4 vCPUs (Intel Xeon).", "Together these used 27 vCPU-minutes."]}}